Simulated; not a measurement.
{"formula": "LuNbB4", "space_group": "P6/mmm", "property": "optical response and colour of a metal", "method": {"name": "r²SCAN", "program": "dft", "known_error": "In our tests on 21 metals, its reflectance near 633 nm missed the measured one by 4 percentage points in the median, but by 19 to 28 in copper, TiN and AuAl₂, and in an earlier test by 38 in VN."}, "notes": ["The spectrum is that of independent particles, without local fields or spin–orbit coupling. The free electrons' damping isn't calculated, but taken as 0.1 eV. The transitions between bands are smeared by 0.1 eV, and their lifetimes, which would smooth peaks and dips, are left out.", "A reflectance is a flat surface's at normal incidence, and the colour is that of its mirror reflection in daylight. They and ε are means over polarisations. The film is free-standing and has that mean ε, and the sunlight is AM1.5G. The sphere is far smaller than the wavelength, and a value for a range is a mean over photon energy.", "The lowest plasmon is taken as the first energy at which ε₁ rises through zero with an ε₂ under 2, or under 5 if that zero is sharp. The strongest peak of energy loss can lie far higher. Over 8 eV ε₁ often grazes zero, so the plasmon can be many eV wide, and another zero could have counted. Its energy hasn't been tested against measurement."], "values": {"unscreened_plasma_energy_of_free_electrons_eV": 4.5, "least_unscreened_plasma_energy_over_polarisations_eV": 3.55, "polarisation_of_plasmon_and_onset": "across c", "lowest_plasmon_eV": 21.35, "interband_onset_eV": null, "reflectance_percent": {"450 nm": 49, "550 nm": 52, "633 nm": 54, "650 nm": 54}, "permittivity_at_633_nm": {"ε1": 3.0, "ε2": 23}, "interband_ε2": {"0.5 eV": 19, "0.75 eV": 27, "1 eV": 32, "1.25 eV": 28, "1.5 eV": 25, "2 eV": 22, "3 eV": 14, "5 eV": 8.8}, "colour_CIELAB": {"L*": 78, "a*": 0, "b*": 3, "C*": 3}, "sunlight_absorbed_by_an_opaque_piece_percent": 45, "daylight_through_a_10_nm_film_percent": 22, "width_of_hyperbolic_range_eV": 0.0, "absorption_of_a_small_sphere_in_water_um2_per_um3": {"400 to 700 nm": 14, "700 to 1350 nm": 4.8}, "mean_interband_ε2_from_800_to_2500_nm": 27}, "structure": {"cell": {"a": 3.127, "c": 7.068}, "sites": [["Lu", "1a", 0, 0, 0], ["Nb", "1b", 0, 0, 0.5], ["B", "4h", "1/3", "2/3", 0.263]], "relaxed_in": "r²SCAN", "starting_structure": "a calculated one, made by putting other elements into a structure from the Materials Project or the Crystallography Open Database and relaxing it with the learned potential PET-OMat"}, "ground_state": {"method": "r²SCAN", "program": "dft", "energy_above_hull_meV_per_atom": 0, "magnetic_order": "none"}, "notes_on_the_results": {"notes": ["The free electrons' plasma energy is 4.50 eV (4.9 across c and 3.5 along c). The plasmon is given for light polarised across c, where the crystal conducts best. That polarisation's ε₁ first rises through zero at 0.86 eV, but with an ε₂ of 32 that is too damped to count as a plasmon. The lowest zero that is sharp, or has little loss, is the plasmon at 21.35 eV.", "Up to 8 eV, the mean ε₂ of the transitions between bands has a local peak of 32 at 1.0 eV. For light polarised across c, the ε₂ of the transitions between bands is already over 1 at 0.3 eV, the lowest energy that is looked at, so no onset is given. A clear window, in which it stays under 1 just above the plasmon, is looked for only where the plasmon lies under 5 eV.", "The absorption of a small sphere of it in water has no strong, clear peak between 0.5 and 5 eV, but rises to 48 μm² per μm³ by 5 eV. The sphere's plasmon needs ε₁ near −3.5 and a small ε₂.", "From 3.58 eV to 4.19 eV, ε₁ is negative for one polarisation and positive for another, and that is the widest of several such stretches. But to count as hyperbolic it has to be larger in size than ε₂ in both, and no such range is 0.05 eV wide. Within that stretch it comes nearest at 4.00 eV, where ε is 1.2 + 11i across c and −1.1 + 11i along c."]}, "run_times": {"this_property": ["r²SCAN single point with independent-particle optics (6 atoms, 1,176 k-points, 57 bands, k·p interpolation between the k-points): 49 s on 4 vCPUs (Intel Xeon)."]}}